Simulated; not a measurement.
{"formula": "Cu2NpBr6", "space_group": "P2_1/c", "property": "Bader charges", "method": {"name": "r²SCAN+U+rVV10 (U = 3 eV on Cu), with Bader's analysis of the density", "program": "our DFT code", "known_error": "In our tests on over 100 crystals, our DFT code's and VASP's mean charges of an element differed by 0.01 e in the median, and by about 0.3 e at most, in perchlorates, where our DFT code's match a calculation with all the electrons."}, "notes": ["A Bader charge is not an oxidation state: in a salt it's usually smaller, and in an alloy it also counts how the atoms share the space.", "Our own script averages the atoms' charges, and gives any maximum of the density on a bond between two like atoms of a non-metal or metalloid to those atoms.", "The values leave out spin–orbit coupling.", "The remaining notes are on the crystal's structure and ground state.", "A partly filled 5f shell has several states in r²SCAN, and a calculation can end in one that is up to 0.1 eV per atom above the lowest, with another gap and another ranking of the magnetic orders.", "The ground state's moments on neptunium are the spins alone, without the orbital moments that spin–orbit coupling brings. The real moments on neptunium, and their order, may be quite different, or they may vanish.", "r²SCAN puts the filled 5f levels of neptunium too high and the empty ones too low, so the real gap may be much wider than r²SCAN's, as it was by 1.5 to 2 eV in our tests of three dioxides.", "r²SCAN+U+rVV10 can choose the wrong magnetic order, or give one to a crystal that really has none."], "caution": "The crystal's structure or ground state is in some doubt; see the notes after the results.", "structure": {"cell": {"a": 6.55, "b": 6.719, "c": 13.373, "beta": 117.86}, "sites": [["Cu", "4e", 0.551, 0.0996, 0.1058], ["Np", "2a", 0, 0, 0], ["Br", "4e", 0.0582, 0.682, 0.3278], ["Br", "4e", 0.2529, 0.1738, 0.4947], ["Br", "4e", 0.4045, 0.6782, 0.6621]], "relaxed_in": "r²SCAN+U+rVV10 (U = 3 eV on Cu)", "starting_structure": "a calculated one from the Alexandria database"}, "values": {"mean_charges_e": {"Cu": 0.49, "Np": 2.09, "Br": -0.51}, "mean_basin_volumes_Å3": {"Cu": 15.2, "Np": 19.3, "Br": 35.0}}, "ground_state": {"method": "r²SCAN+U+rVV10", "program": "our DFT code", "energy_above_hull_meV_per_atom": 0, "magnetic_order": "antiferromagnetic"}, "notes_on_the_results": {"notes": ["The remaining notes are on the crystal's structure and ground state.", "The crystal's relaxation moved far from the starting structure."]}, "run_times": {"this_property": ["Our DFT code, r²SCAN+U+rVV10 single point with Bader charges (36 atoms, 48 k-points, spin-polarised): 3.1 min on 16 vCPUs (Intel Xeon)."]}}